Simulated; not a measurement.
{"formula": "Ni3TeO6", "space_group": "R3", "property": "shifts of the vibrations at Γ with pressure", "method": {"name": "harmonic modes at Γ, from force constants by displacements in r²SCAN+U, in cells with 2% less and more volume, with the shape and atoms relaxed, in the same magnetic order", "program": "The DFT code, with our own scripts for the modes and their slopes", "known_error": "We haven't tested a magnet's slopes against measurement, but in 14 insulators without moments, half of 62 measured slopes, all under 10 cm⁻¹ per GPa, were met within 0.4."}, "notes": ["A Grüneisen parameter is −d ln ν/d ln V, and a slope is that times the frequency over the bulk modulus, both at zero pressure and 0 K.", "Polar modes are taken at their transverse frequencies.", "In our tests, two codes' Grüneisen parameters differed by up to 0.15 for lines above 170 cm⁻¹, and mostly by up to 0.4 for those from 90 to 150, and none under 90 was compared.", "The values leave out spin–orbit coupling.", "The remaining notes are on the crystal's structure and ground state.", "In our tests on oxides of divalent Mn or Ni, the gap in r²SCAN with a U was mostly too narrow, by up to 1.8 eV.", "r²SCAN+U can choose the wrong magnetic order, or give one to a crystal that really has none."], "structure": {"cell": {"a": 5.117, "c": 13.805}, "sites": [["Ni", "3a", 0, 0, 0], ["Ni", "3a", 0, 0, 0.2026], ["Ni", "3a", 0, 0, 0.4933], ["Te", "3a", 0, 0, 0.694], ["O", "9b", 0.0309, 0.6916, 0.7641], ["O", "9b", 0.0406, 0.3706, 0.2694]], "relaxed_in": "r²SCAN+U (U = 2.4 eV on Ni)", "starting_structure": "a measured one from the Crystallography Open Database"}, "values": {"highest_mode_slope_cm-1_per_GPa": 4.2, "highest_mode_gruneisen_parameter": 1.12, "least_gruneisen_parameter_of_modes_from_50_cm-1": 0.67, "modes": [{"frequency_cm-1": 174, "symmetry": "A", "allowed_in": "Raman and infrared", "gruneisen_parameter": 1.73, "slope_cm-1_per_GPa": 1.7, "kinetic_energy_and_motion": "Ni 80%, Te 17%"}, {"frequency_cm-1": 214, "symmetry": "A", "allowed_in": "Raman and infrared", "gruneisen_parameter": 1.44, "slope_cm-1_per_GPa": 1.7, "kinetic_energy_and_motion": "Ni 89%"}, {"frequency_cm-1": 216, "symmetry": "E", "allowed_in": "Raman and infrared", "gruneisen_parameter": 1.82, "slope_cm-1_per_GPa": 2.2, "kinetic_energy_and_motion": "Ni 79%, Te 19%"}, {"frequency_cm-1": 227, "symmetry": "E", "allowed_in": "Raman and infrared", "gruneisen_parameter": 1.66, "slope_cm-1_per_GPa": 2.1, "kinetic_energy_and_motion": "Ni 96%"}, {"frequency_cm-1": 277, "symmetry": "E", "allowed_in": "Raman and infrared", "gruneisen_parameter": 0.93, "slope_cm-1_per_GPa": 1.4, "kinetic_energy_and_motion": "O 50%, Ni 34%, Te 15%"}, {"frequency_cm-1": 278, "symmetry": "A", "allowed_in": "Raman and infrared", "gruneisen_parameter": 1.49, "slope_cm-1_per_GPa": 2.3, "kinetic_energy_and_motion": "Ni 62%, O 29%"}, {"frequency_cm-1": 310, "symmetry": "E", "allowed_in": "Raman and infrared", "gruneisen_parameter": 1.21, "slope_cm-1_per_GPa": 2.1, "kinetic_energy_and_motion": "O 59%, Ni 32%"}, {"frequency_cm-1": 356, "symmetry": "E", "allowed_in": "Raman and infrared", "gruneisen_parameter": 1.16, "slope_cm-1_per_GPa": 2.3, "kinetic_energy_and_motion": "O 88%"}, {"frequency_cm-1": 366, "symmetry": "A", "allowed_in": "Raman and infrared", "gruneisen_parameter": 0.67, "slope_cm-1_per_GPa": 1.4, "kinetic_energy_and_motion": "O 62%, Te 23%"}, {"frequency_cm-1": 413, "symmetry": "A", "allowed_in": "Raman and infrared", "gruneisen_parameter": 0.99, "slope_cm-1_per_GPa": 2.2, "kinetic_energy_and_motion": "O 99%"}, {"frequency_cm-1": 443, "symmetry": "A", "allowed_in": "Raman and infrared", "gruneisen_parameter": 1.8, "slope_cm-1_per_GPa": 4.4, "kinetic_energy_and_motion": "O 88%; stretches Ni–O"}, {"frequency_cm-1": 446, "symmetry": "E", "allowed_in": "Raman and infrared", "gruneisen_parameter": 1.55, "slope_cm-1_per_GPa": 3.8, "kinetic_energy_and_motion": "O 87%; stretches Ni–O"}, {"frequency_cm-1": 500, "symmetry": "E", "allowed_in": "Raman and infrared", "gruneisen_parameter": 1.41, "slope_cm-1_per_GPa": 3.9, "kinetic_energy_and_motion": "O 92%; stretches Ni–O"}, {"frequency_cm-1": 531, "symmetry": "A", "allowed_in": "Raman and infrared", "gruneisen_parameter": 1.35, "slope_cm-1_per_GPa": 3.9, "kinetic_energy_and_motion": "O 97%; stretches Ni–O"}, {"frequency_cm-1": 583, "symmetry": "E", "allowed_in": "Raman and infrared", "gruneisen_parameter": 1.32, "slope_cm-1_per_GPa": 4.2, "kinetic_energy_and_motion": "O 99%; stretches Te–O and Ni–O"}, {"frequency_cm-1": 628, "symmetry": "A", "allowed_in": "Raman and infrared", "gruneisen_parameter": 1.24, "slope_cm-1_per_GPa": 4.3, "kinetic_energy_and_motion": "O 93%; stretches Te–O and Ni–O"}, {"frequency_cm-1": 646, "symmetry": "E", "allowed_in": "Raman and infrared", "gruneisen_parameter": 1.46, "slope_cm-1_per_GPa": 5.2, "kinetic_energy_and_motion": "O 95%; stretches Te–O and Ni–O"}, {"frequency_cm-1": 679, "symmetry": "A", "allowed_in": "Raman and infrared", "gruneisen_parameter": 1.12, "slope_cm-1_per_GPa": 4.2, "kinetic_energy_and_motion": "O 100%; stretches Te–O and Ni–O"}], "bulk_modulus_GPa": 182, "percent_change_of_axes_for_1_percent_of_volume": {"a": 0.3, "c": 0.4}}, "measured": ["The measured highest Raman-active phonon that isn't an LO mode is 693 cm⁻¹, at 4 K, by Raman scattering, on a single crystal (Skiadopoulou et al., Physical Review B, 2017).", "A measured frequency includes anharmonicity, which a harmonic one leaves out, and a mode that the measurement doesn't see can lie higher."], "ground_state": {"method": "r²SCAN+U", "program": "dft", "energy_above_hull_meV_per_atom": 0, "magnetic_order": "antiferromagnetic"}, "notes_on_the_results": {"notes": ["A separate calculation of its harmonic spectrum, by frozen waves, found no imaginary mode at its own wavevectors."]}, "run_times": {"this_property": ["r²SCAN+U relaxation in a fixed cell, 5 runs (20 atoms, 242 k-points, spin-polarised): from 16 s (1 step) to 50 s (5 steps) on 16 vCPUs (AMD EPYC), summing to 2.8 min.", "r²SCAN+U finite-difference Γ-point phonons with their ground state, 3 runs (20 atoms, 81 k-points, spin-polarised): 3.0 to 4.8 min each on 16 vCPUs (AMD EPYC), summing to 11 min.", "Together these used 3.7 vCPU-hours."]}}